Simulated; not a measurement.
{"formula": "CrO2", "space_group": "P4_2/mnm", "property": "Bader charges", "method": {"name": "r²SCAN+U (U = 1 eV on Cr), with Bader's analysis of the density", "program": "our DFT code", "known_error": "In our tests on over 100 crystals, our DFT code's and VASP's mean charges of an element differed by 0.01 e in the median, and by about 0.3 e at most, in perchlorates, where our DFT code's match a calculation with all the electrons."}, "notes": ["A Bader charge is not an oxidation state: in a salt it's usually smaller, and in an alloy it also counts how the atoms share the space.", "Our own script averages the atoms' charges, and gives any maximum of the density on a bond between two like atoms of a non-metal or metalloid to those atoms.", "Electrons between the atoms, as in an electride, count as an atom's unless the density has a maximum there.", "The remaining notes are on the crystal's structure and ground state.", "r²SCAN+U can choose the wrong magnetic order, or give one to a crystal that really has none."], "caution": "The crystal's structure or ground state is in some doubt; see the notes after the results.", "values": {"mean_charges_e": {"Cr": 2.09, "O": -1.04}, "mean_basin_volumes_Å3": {"Cr": 6.8, "O": 10.8}}, "structure": {"cell": {"a": 4.41, "c": 2.925}, "sites": [["Cr", "2a", 0, 0, 0], ["O", "4f", 0.3025, 0.3025, 0]], "relaxed_in": "r²SCAN+U (U = 1 eV on Cr)", "starting_structure": "a measured one from the Crystallography Open Database"}, "ground_state": {"method": "r²SCAN+U", "program": "our DFT code", "energy_above_hull_meV_per_atom": 0, "magnetic_order": "ferromagnetic"}, "notes_on_the_results": {"notes": ["The remaining notes are on the crystal's structure and ground state.", "The crystal comes out as a metal with its U, which suits insulators: a U favours moments, and an order of charges or orbitals that would open a gap can be missed."]}, "run_times": {"this_property": ["Our DFT code, r²SCAN+U single point with Bader charges (6 atoms, 1,536 k-points, spin-polarised): 23 s on 4 vCPUs (AMD EPYC)."]}}